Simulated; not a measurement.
{"formula": "InGa2N3", "space_group": "Cmc2_1", "property": "point defect", "of": {"defect": "Mg on In's site"}, "method": {"name": "DD-RSH-CAM supercell at one k-point, with the atoms held where r²SCAN left them after a search in PBEsol, and corrected for its size", "program": "VASP 6.6.1, with our DFT code for the band gap and the permittivities, and pydefect 0.10.1 for the correction", "known_error": "Four deep acceptors' levels were 0.4 to 1.2 eV deeper than measured."}, "notes": ["Charges from +1 to −1 were calculated, in a supercell of 72 atoms whose images lie 9.9 Å apart. There, at one mean-value k-point, away from Γ, VASP relaxed ten defect structures with PBEsol, and then, with r²SCAN, the best at each charge that the defect held. A relaxation stops, often at its first step in the second functional, once it is predicted to gain under 4 meV more in the first or 8 meV in the second, and that gain is counted. One that runs out of steps may have up to 50 meV left. The size correction (after Kumagai and Oba) uses a static permittivity of 10.6 to 12.0 by axis.", "Only the nearest neighbours are listed, so longer bonds may be left out.", "A shallow level's depth isn't the hybrid's own, since the model takes its mass and permittivity from the study in r²SCAN.", "The remaining notes are on the crystal's structure and ground state.", "The gap in r²SCAN is typically 20 to 30% too narrow, by our tests."], "caution": "Some of these results are doubtful; see the notes after them.", "structure": {"cell": {"a": 9.919, "b": 5.72, "c": 5.335}, "sites": [["In", "4a", 0, 0.1751, 0], ["Ga", "8b", 0.1705, 0.3366, 0.4968], ["N", "4a", 0, 0.1926, 0.5935], ["N", "8b", 0.1804, 0.3467, 0.1304]], "relaxed_in": "r²SCAN", "starting_structure": "a calculated one from the Materials Project"}, "values": {"host_band_gap_eV": 2.42, "stable_charges": [0, -1], "transition_levels": [{"charges": "0/-1", "above_valence_band_eV": 0.09, "below_conduction_band_eV": 2.34, "kind": "shallow acceptor"}]}, "ground_state": {"method": "r²SCAN", "program": "our DFT code", "energy_above_hull_meV_per_atom": 12, "magnetic_order": "none"}, "notes_on_the_results": {"notes": ["VASP then ran DD-RSH-CAM on two of the defect's structures and on the perfect cell, with the atoms held. Those are the states that were stable in r²SCAN or might become so, and the hybrid hasn't tested any other charge. The valence-band top is the perfect cell's highest level, moved by r²SCAN's step from its k-point to the true top, and the gap of 2.4 eV is DD-RSH-CAM's by our DFT code. DD-RSH-CAM's share of exact exchange falls from 100% at short range to 16% at long range, which is the inverse of the crystal's electronic permittivity, and is half way between at 0.3 Å.", "As the Fermi level rises through the gap, the defect's charge goes from 0 to −1. (0/−1) is shallow: no deeper state of its hole was found, and a hydrogen-like model with a calculated band mass of 0.79 free-electron masses binds it by roughly 0.088 eV. No positive state was found to be stable in the gap.", "Counting from the valence-band top, the study from r²SCAN's energies, in HSE06's gap of 2.2 eV, has (0/−1) shallow, about 0.088 eV from the valence-band top by a hydrogen-like model.", "At a charge of −1, it has 4 N at 2.10 Å, where In had 4 N at 2.16 Å.", "In DD-RSH-CAM some of the charge is in a band at a charge of 0, so that state is left out.", "These further numbers aren't settled. A state at a charge of 0 isn't counted, since some of the charge is in a band. If it is counted, then by DD-RSH-CAM's own states, at 0 and −1, (0/−1) lies 0.38 eV above the valence-band top. The energy of so spread a hole depends on the cell. At its one k-point, the perfect crystal's highest filled level lies 0.15 eV below the valence-band top, and the hole gains up to 0.30 eV by exchange with itself."]}, "run_times": {"this_property": ["Our DFT code, r²SCAN DFPT permittivity and Born charges with their ground state (12 atoms, 144 k-points, 576-point k-mesh for the density and further k-points of its own for the field's response): 9.1 min on 4 vCPUs (Intel Xeon Platinum 8488C).", "Our DFT code, RPA@r²SCAN dielectric matrix at one q-point with its ground state (12 atoms, 4 k-points, 631 empty bands, 150 eV screening cutoff): 9 s on 16 vCPUs (AMD EPYC).", "Our DFT code, DD-RSH-CAM single point (12 atoms, 90 k-points): 48 s on 16 vCPUs (AMD EPYC).", "Our DFT code, r²SCAN single point (12 atoms, 72 k-points): 5 s on 4 vCPUs (Intel Xeon 6975P-C).", "Our DFT code, HSE06 single point (12 atoms, 90 k-points): 46 s on 16 vCPUs (AMD EPYC).", "Our DFT code, r²SCAN single point with band energies (12 atoms, 150 k-points, bands at 4 k-points): 10 s on 4 vCPUs (AMD EPYC 9R45).", "Our DFT code, r²SCAN DFPT Γ-point phonons, permittivity and Born charges with their ground state (12 atoms, 144 k-points, 576-point k-mesh for the density and further k-points of its own for the field's response): 6.2 min on 4 vCPUs (AMD EPYC).", "pydefect, finite-size charge corrections, 13 runs: 2 to 4 s each on 4 vCPUs (AMD EPYC), summing to 38 s.", "Its runs, timed or not, include those on the perfect crystal, and the semilocal search for the defect's structures."]}}